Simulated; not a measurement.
{"formula": "InNb2S4", "space_group": "Imm2", "property": "optical response and colour of a metal", "method": {"name": "r²SCAN", "program": "dft", "known_error": "In our tests on 21 metals, its reflectance near 633 nm missed the measured one by 4 percentage points in the median, but by 19 to 28 in copper, TiN and AuAl₂, and in an earlier test by 38 in VN."}, "notes": ["The spectrum is that of independent particles, without local fields or spin–orbit coupling. The free electrons' damping isn't calculated, but taken as 0.1 eV. The transitions between bands are smeared by 0.1 eV, and their lifetimes, which would smooth peaks and dips, are left out.", "A reflectance is a flat surface's at normal incidence, and the colour is that of its mirror reflection in daylight. They and ε are means over polarisations. The film is free-standing and has that mean ε, and the sunlight is AM1.5G. The sphere is far smaller than the wavelength, and a value for a range is a mean over photon energy.", "The lowest plasmon is taken as the first energy at which ε₁ rises through zero with an ε₂ under 2, or under 5 if that zero is sharp. The strongest peak of energy loss can lie far higher. Over 8 eV ε₁ often grazes zero, so the plasmon can be many eV wide, and another zero could have counted. Its energy hasn't been tested against measurement."], "structure": {"cell": {"a": 3.37, "b": 15.849, "c": 5.825}, "sites": [["In", "2a", 0, 0, 0], ["Nb", "4d", 0, 0.2507, 0.0295], ["S", "4d", 0, 0.1521, 0.6967], ["S", "4d", 0, 0.3472, 0.6956]], "relaxed_in": "r²SCAN", "starting_structure": "a calculated one, made by putting other elements into a structure from the Materials Project or the Crystallography Open Database and relaxing it with the learned potential PET-OMat"}, "values": {"unscreened_plasma_energy_of_free_electrons_eV": 2.26, "least_unscreened_plasma_energy_over_polarisations_eV": 0.31, "polarisation_of_plasmon_and_onset": "along c", "lowest_plasmon_eV": 8.64, "interband_onset_eV": null, "reflectance_percent": {"450 nm": 42, "550 nm": 36, "633 nm": 33, "650 nm": 32}, "permittivity_at_633_nm": {"ε1": 13, "ε2": 4.6}, "interband_ε2": {"0.5 eV": 5.7, "0.75 eV": 5.9, "1 eV": 4.9, "1.25 eV": 3.3, "1.5 eV": 2.0, "2 eV": 5.0, "3 eV": 13, "5 eV": 12}, "colour_CIELAB": {"L*": 66, "a*": 1, "b*": -6, "C*": 6}, "sunlight_absorbed_by_an_opaque_piece_percent": 67, "daylight_through_a_10_nm_film_percent": 44, "width_of_hyperbolic_range_eV": 0.26, "absorption_of_a_small_sphere_in_water_um2_per_um3": {"400 to 700 nm": 7.5, "700 to 1350 nm": 3.8}, "mean_interband_ε2_from_800_to_2500_nm": 4.7}, "ground_state": {"method": "r²SCAN", "program": "dft", "energy_above_hull_meV_per_atom": 19, "magnetic_order": "none"}, "notes_on_the_results": {"notes": ["The free electrons' plasma energy is 2.26 eV (2.6 along a, 0.3 along b and 2.9 along c). The plasmon is given for light polarised along c, where the crystal conducts best. That polarisation's ε₁ first rises through zero at 0.82 eV, but with an ε₂ of 4.2 that is too damped to count as a plasmon. With such a loss a zero counts only if its width is under a fifth of its energy, and this one's width is 0.35 eV. The lowest zero that is sharp, or has little loss, is the plasmon at 8.64 eV. By axis, the lowest plasmons are: 0.69 eV along a, none under 8 eV along b and none under 8 eV (a zero at 0.82 eV is too damped) along c.", "Up to 8 eV, the mean ε₂ of the transitions between bands has local peaks of 8.4 at 0.6 eV, 13 at 2.9 eV and 12 at 4.8 eV. For light polarised along c, the ε₂ of the transitions between bands is already over 1 at 0.3 eV, the lowest energy that is looked at, so no onset is given. But it falls under 1 higher up. Counting only energies below 5 eV, it stays there longest from 1.51 eV, and that stretch ends at 1.72 eV. A clear window, in which it stays under 1 just above the plasmon, is looked for only where the plasmon lies under 5 eV.", "At 633 nm, by axis, ε is 15 + 9.2i along a, 9.9 + 2.2i along b and 13 + 2.5i along c. Depending on the polarisation, it reflects 39% along a, 28% along b and 33% along c, a contrast of 12 points by the unrounded values.", "Between 0.5 and 5 eV, a small sphere of it in water absorbs with its most prominent peak at 3.44 eV, where its cross-section for each volume is 29 μm² per μm³ and ε is −0.20 + 8.0i for the polarisation that absorbs most. The sphere's plasmon needs ε₁ near −3.5 and a small ε₂.", "From 0.3 eV, the lowest energy that is looked at, to 0.56 eV the crystal is hyperbolic: ε₁ is negative for one polarisation and positive for another, and in both larger in size than ε₂. The loss matters least at 0.40 eV, where ε is −36 + 13i along a, 24 + 6.8i along b and −37 + 14i along c. Its upper end is set by the positive ε₁, and just beyond it ε is 20 + 21i along b."]}, "run_times": {"this_property": ["r²SCAN single point with independent-particle optics (7 atoms, 400 k-points, 55 empty bands): 15 min on 4 vCPUs (AMD EPYC)."]}}